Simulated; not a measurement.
{"formula": "K2Co3O6", "space_group": "C2", "property": "altermagnetism and spin splitting", "method": {"name": "r²SCAN+U (U = 2.3 eV on Co)", "program": "dft", "known_error": "Its classing of a given order agreed with a second analysis for all 137 antiferromagnets in our tests, so it is as sure as the calculated order and structure."}, "notes": ["These values belong to the calculated collinear order, which may well not be the real one, and another order would have others.", "The remaining notes are on the crystal's structure and ground state.", "The crystal's structure is within 0.1 Å of space group C2/m.", "In our tests on oxides, the gap in r²SCAN with a U missed measured ones by 0.5 eV on average, and was about as often too wide as too narrow.", "r²SCAN+U can choose the wrong magnetic order, or give one to a crystal that really has none.", "With a U, an order of the d orbitals can distort a crystal far more than it really does."], "caution": "The crystal's structure or ground state is in some doubt; see the notes after the results.", "structure": {"cell": {"a": 4.962, "b": 8.594, "c": 6.251, "beta": 105.01}, "sites": [["K", "2a", 0, 0, 0], ["K", "2a", 0, 0.3321, 0], ["Co", "2b", 0, 0.1691, 0.5], ["Co", "2b", 0, 0.5031, 0.5], ["Co", "2b", 0, 0.8354, 0.5], ["O", "4c", 0.217, 0.3376, 0.6589], ["O", "4c", 0.2166, 0.6673, 0.66], ["O", "4c", 0.223, 0.0026, 0.6595]], "relaxed_in": "r²SCAN+U (U = 2.3 eV on Co)", "starting_structure": "a calculated one, made by putting other elements into a structure from the Materials Project or the Crystallography Open Database and relaxing it with the learned potential PET-OMat"}, "values": {"is_altermagnet": false, "largest_spin_moment_within_a_sphere_μB": 1.08}, "ground_state": {"method": "r²SCAN+U", "program": "dft", "energy_above_hull_meV_per_atom": 25, "magnetic_order": "antiferromagnetic"}, "notes_on_the_results": {"notes": ["In the calculated order, spins are opposed in 2/3 of the Co2–Co2 pairs at 4.96 Å and in all at 6.25 Å. An element's sites are numbered as they come in the structure. The real crystal's pattern can be another.", "It isn't an altermagnet, since a translation takes one spin's atoms to the other's, which makes the two spins' bands the same at every k-point. None of the orders that were searched is one.", "The remaining notes are on the crystal's structure and ground state.", "The crystal's relaxation began in space group C2/m with 11 atoms in the primitive cell, and didn't keep that symmetry.", "Another structure of this formula, one from our own calculations in space group C2/m too but with its atoms arranged differently, lies 10 meV per atom below the crystal."]}}